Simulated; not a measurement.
{"formula": "TiSe2", "space_group": "P-3m1", "property": "relaxed structure and ground state", "method": {"name": "optB86b-vdW", "program": "VASP 6.6.1", "in_general": "The crystal is relaxed with density functional theory in VASP, a plane-wave PAW code, using optB86b-vdW, a nonlocal van der Waals functional, with spin. DFT starts from a learned potential's guess (PET-MAD or PET-OMat) where that lies near the starting structure, and from the starting structure too where the guess goes far. A few collinear magnetic orders are tried wherever a moment survives, and the relaxation keeps the starting symmetry unless such an order lowers it. All this is at 0 K, for perfectly ordered crystals, without zero-point energy, spin–orbit coupling or a Hubbard U. VASP gives the energies, forces and stresses, and our own optimiser moves the atoms and the cell, with the stress corrected for the finite cutoff."}, "structure": {"cell": {"a": 3.516, "c": 6.011}, "sites": [["Ti", "1a", 0, 0, 0], ["Se", "2d", "1/3", "2/3", 0.2577]], "relaxed_in": "optB86b-vdW", "starting_structure": "a measured one from the Crystallography Open Database", "before_relaxation": {"space_group": "P-3m1", "cell": {"a": 3.548, "c": 5.998}, "sites": [["Ti", "1a", 0, 0, 0], ["Se", "2d", "1/3", "2/3", 0.25]]}}, "values": {"volume_Å3_per_atom": 21.45, "density_g_per_cm3": 5.31, "formation_energy_eV_per_atom": -1.152, "band_gap_eV": 0.0, "magnetic_order": "none"}, "measured": ["Measured at an unlisted temperature: a = 3.548 Å and c = 5.998 Å (Angewandte Chemie (German Edition) 60, 68, 1948; COD 1537860). The relaxed volume is 1.6% smaller. In the measured cell, the relaxed fractional coordinates put every atom within 0.05 Å of its measured place."], "notes_on_the_results": {"notes": ["Relaxed TiSe₂: space group P-3m1, 3 atoms in the primitive cell, 21.45 Å³ per atom, 5.31 g/cm³", "Neighbours: Ti has 6 Se at 2.55 Å [TiSe₆ octahedron]. Se has 3 Ti at 2.55 Å. The shortest Ti–Ti distance is 3.52 Å.", "The strongest bonds, judged by their lengths, form layers, and the shortest contact between those is Se–Se at 3.55 Å.", "Formation energy: −1.152 eV per atom, from ω-Ti (space group P6/mmm; optB86b-vdW puts this form 11 meV per atom lower than hcp Ti) and trigonal Se (space group P3_121).", "Magnetism: no moments. No lower state came from starting with parallel spins.", "Band gap (optB86b-vdW): none, so it is a metal. The density of states at the Fermi level, averaged over about 0.1 eV, is 0.31 per eV per atom."]}, "run_times": {"this_calculation": ["VASP, optB86b-vdW single point, 3 runs (3 atoms, light settings): from 20 s (75 k-points, spin-polarised) to 47 s (450 k-points, spin-polarised) on 16 vCPUs, summing to 90 s.", "The learned potential PET-OMat, finite-difference Hessian to precondition DFT's relaxation, 2 runs (3 atoms): 12 to 13 s each on 4 vCPUs (AMD EPYC).", "VASP, optB86b-vdW relaxation, 2 runs (3 atoms): 2.4 min (375 k-points, 6 steps) and 3.0 min (2,025 k-points, 3 steps) on 16 vCPUs.", "VASP, optB86b-vdW single point with band energies (3 atoms, 847 k-points, bands at 202 k-points): 43 s on 16 vCPUs (AMD EPYC).", "Together these used 2.0 vCPU-hours."]}}